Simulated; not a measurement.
{"formula": "C9H14Br2O2", "space_group": "P-1", "property": "orbital make-up of the electronic states", "method": {"name": "r²SCAN+rVV10, with Löwdin's projections of the states", "program": "our DFT code", "known_error": "In our tests on 61 crystals, our DFT code and VASP agreed within 0.05 eV on a centre and 1 point on a share nine times in ten, but another choice of orbitals often changes a share by 10 to 60% of itself, and typically moves a centre by 0.1 eV, or by 0.3 for an early metal's d and 0.7 for a metal's p."}, "notes": ["Our DFT code projects the states on free atoms' orbitals, made orthogonal by Löwdin's method, and our own script averages over energy, so counts and shares are approximate.", "A shell's centre is the mean energy of the middle 80% of its filled states, over all its element's atoms, and its marks are the means around their 10% and 90% points. Its count includes its share of the bonds, so a formally empty shell has one too.", "What a shell has below the lowest energy that is counted, as in the 2s bands of N, O and F, is left out, so its count can be short.", "Energies are from the valence-band top, and states are counted down to −12 eV. A shell may have gaps between its marks, so its centre is a mean and needn't be a level. Weight in a distant band can pull a mark far out, and the centre too.", "The shares of the highest filled and the lowest empty state are means over any states that are degenerate with them. Those within 0.3 eV can differ, since a flatter band nearby can outweigh that state.", "The rest of the states lies in shells that aren't named, such as most elements' outer s, or in no orbital, as between the atoms.", "These states are calculated without spin–orbit coupling, which would split Br 4p.", "The remaining notes are on the crystal's structure and ground state.", "In a crystal of molecules, the gap in r²SCAN+rVV10 was typically 35 to 45% narrower than by G₀W₀ in our tests."], "values": {"filled_shells": {"C 2p": {"electrons_per_atom": 2.8, "centre_eV": -4.53, "lower_mark_eV": -8.5, "upper_mark_eV": -1.9}, "H 1s": {"electrons_per_atom": 0.7, "centre_eV": -4.74, "lower_mark_eV": -10.0, "upper_mark_eV": -2.0}, "O 2p": {"electrons_per_atom": 4.5, "centre_eV": -3.27, "lower_mark_eV": -8.4, "upper_mark_eV": -0.2}, "Br 4p": {"electrons_per_atom": 5.1, "centre_eV": -1.32, "lower_mark_eV": -4.2, "upper_mark_eV": -0.4}}, "shares_within_0.3_eV_of_the_valence_band_top_percent": {"O 2p": 47, "C 2p": 22, "Br 4p": 22, "H 1s": 6, "the rest": 3}, "shares_within_0.3_eV_of_the_conduction_band_bottom_percent": {"C 2p": 38, "Br 4p": 32, "H 1s": 7, "O 2p": 1, "the rest": 23}, "shares_of_the_highest_filled_state_percent": {"O 2p": 44, "Br 4p": 24, "C 2p": 23, "H 1s": 6, "the rest": 3}, "shares_of_the_lowest_empty_state_percent": {"C 2p": 36, "Br 4p": 31, "H 1s": 8, "O 2p": 1, "the rest": 24}}, "structure": {"cell": {"a": 6.93, "b": 8.668, "c": 9.423, "alpha": 96.39, "beta": 97.9, "gamma": 110.42}, "sites": [["C", "2i", 0.0051, 0.1647, 0.2688], ["C", "2i", 0.0387, 0.2745, 0.415], ["C", "2i", 0.1414, 0.3311, 0.1011], ["C", "2i", 0.1368, 0.2553, 0.9472], ["C", "2i", 0.1691, 0.8217, 0.842], ["C", "2i", 0.1624, 0.7456, 0.5298], ["C", "2i", 0.3027, 0.5062, 0.1469], ["C", "2i", 0.3075, 0.7005, 0.6408], ["C", "2i", 0.3601, 0.8116, 0.7869], ["H", "2i", 0.022, 0.964, 0.7172], ["H", "2i", 0.0104, 0.1329, 0.9156], ["H", "2i", 0.1231, 0.4045, 0.4074], ["H", "2i", 0.1116, 0.3367, 0.8722], ["H", "2i", 0.1267, 0.6651, 0.4242], ["H", "2i", 0.2163, 0.9238, 0.9346], ["H", "2i", 0.2386, 0.874, 0.5127], ["H", "2i", 0.2299, 0.572, 0.6588], ["H", "2i", 0.2675, 0.5869, 0.0747], ["H", "2i", 0.2852, 0.2405, 0.9384], ["H", "2i", 0.3037, 0.5558, 0.2587], ["H", "2i", 0.4586, 0.5055, 0.141], ["H", "2i", 0.4576, 0.7771, 0.8683], ["H", "2i", 0.4508, 0.7061, 0.6025], ["O", "2i", 0.0603, 0.6661, 0.8845], ["O", "2i", 0.1805, 0.2231, 0.1991], ["Br", "2i", 0.2359, 0.226, 0.5595], ["Br", "2i", 0.4601, 0.956, 0.2239]], "relaxed_in": "r²SCAN+rVV10", "starting_structure": "a measured one from the Crystallography Open Database"}, "ground_state": {"method": "r²SCAN+rVV10", "program": "our DFT code", "energy_above_hull_meV_per_atom": 152, "magnetic_order": "none"}, "notes_on_the_results": {"notes": ["The remaining notes are on the crystal's structure and ground state.", "Its volume ends 7% smaller than in the measured structure from which it began. The calculation leaves out thermal and zero-point expansion."]}, "run_times": {"this_property": ["Our DFT code, r²SCAN+rVV10 single point with density of states (54 atoms, 36 k-points, 378-point k-mesh for the density of states): 1.7 min on 16 vCPUs (Intel Xeon)."]}}